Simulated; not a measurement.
{"formula": "PdZrSe2", "space_group": "P2_1/c", "property": "refractive index and optical absorption", "method": {"name": "r²SCAN+rVV10 by independent particles, moved to HSE06's gap, without excitons, local fields, phonons or spin–orbit coupling", "program": "dft", "known_error": "In our tests on 54 crystals with direct gaps over 1.2 eV, it missed the refractive index measured below the gap by 3% on average, while Abbe numbers were about a quarter too high, and absorption near the edge was often only half the measured."}, "notes": ["The onsets share the error of HSE06's gap. In our tests on nine compounds of Pd, Pt or Ir without moments, none an oxide, fluoride or chloride, HSE06 missed the measured gap by 0.3 eV on average, either way."], "caution": "Some of these results are doubtful; see the notes after them.", "structure": {"cell": {"a": 7.5, "b": 6.775, "c": 8.364, "beta": 118.32}, "sites": [["Pd", "4e", 0.114, 0.1626, 0.06], ["Zr", "4e", 0.0523, 0.5477, 0.8183], ["Se", "4e", 0.2247, 0.7084, 0.1681], ["Se", "4e", 0.3184, 0.2433, 0.3933]], "relaxed_in": "r²SCAN+rVV10", "starting_structure": "a calculated one from the Alexandria database"}, "values": {"refractive_index_at_long_wavelengths": 3.59, "electronic_permittivity": 12.9, "refractive_index_at_589_nm": 3.94, "refractive_index_at_589_nm_by_polarisation": {"along b": 3.89, "nearly perpendicular to the bc plane": 3.44, "at 9° from c": 4.52}, "birefringence_at_long_wavelengths": 0.939, "birefringence_at_589_nm": 1.082, "abbe_number": null, "onset_of_direct_absorption_at_1_per_μm_eV": 0.7, "onset_above_band_gap_eV": 0.04, "onset_of_direct_absorption_at_10_per_μm_eV": 1.57, "direct_absorption_at_589_nm_per_μm": 29, "efficiency_of_an_ideal_solar_cell_0.5_μm_thick_by_direct_absorption_percent": 20.3}, "ground_state": {"method": "r²SCAN+rVV10", "program": "dft", "energy_above_hull_meV_per_atom": 139, "magnetic_order": "none"}, "notes_on_the_results": {"notes": ["Every transition is moved up by 0.40 eV, which makes the least direct gap 0.66 eV, as in HSE06. That is also its band gap.", "The transition across r²SCAN+rVV10's least direct gap, at Γ, is weak: its Kane energy 2|p|²/m is 0.12 eV, as a mean over polarisations. The first transition at that point whose mean Kane energy is 1 eV or more lies 1.53 eV higher.", "Some polarisation reaches 1 per μm at 0.66 eV, and at 1.38 eV all of them do, a spread of 0.72 eV. The first polarisation lies perpendicular to the ab plane and the last at 39° from a, 53° apart.", "Up to 8 eV, the mean ε₂, smoothed by 0.1 eV, has peaks of 12 at 2.3 eV and 7.7 at 6.3 eV.", "Light of 589 nm lies above the direct gap, so the index there is the real part of a complex one, which we haven't tested and which can change fast with the wavelength. The mean index doesn't rise from 656 nm to 486, where it is 4.10 and 3.36, so it has no Abbe number.", "Sunlight (AM1.5G) offers 61.1 mA/cm² above the band gap of 0.66 eV, of which a film 500 nm thick on a mirror, with no reflection at its front, absorbs 57.4. With only the radiative loss of a perfect absorber with that gap, a film's efficiency would be 20.3%. That is as uncertain as the absorption near the edge.", "The shift exceeds the gap that it corrects, so the strength of the absorption near the edge is uncertain. Local fields would lower the index and the absorption most for light polarised perpendicular to its layers. In our tests on four layered semiconductors, that index less the one within the layers was 0.2 to 0.6 too high, so a large birefringence may be half the real one, and a small one many times too small or of the wrong sign.", "The remaining notes are on the crystal's structure and ground state.", "In r²SCAN+rVV10, a gap as narrow as this crystal's is often half the real one, or less."]}, "run_times": {"this_property": ["HSE06 single point with band energies, 2 runs (16 atoms, 40 k-points): 40 s (bands at 1 k-point) and 79 s (bands at 5 k-points) on 16 vCPUs (AMD EPYC).", "HSE06 single point (16 atoms, 40 k-points): 37 s on 16 vCPUs (AMD EPYC).", "r²SCAN+rVV10 single point with independent-particle optics (16 atoms, 90 k-points, 234 bands, k·p interpolation between the k-points): 61 s on 16 vCPUs (AMD EPYC).", "r²SCAN+rVV10 single point with independent-particle optics (16 atoms, 90 k-points, 1 k-point for the optics, 61 empty bands): 30 s on 16 vCPUs (AMD EPYC).", "Together these used 66 vCPU-minutes."]}}